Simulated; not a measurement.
{"formula": "NaMnO2", "space_group": "C2/m", "property": "effective masses", "method": {"name": "r²SCAN+U without spin–orbit coupling or phonons, as the bare bands' conductivity masses, averaged over each edge's carriers at 300 K", "program": "The DFT code and BoltzTraP2 26.3.1"}, "notes": ["A carrier's mass is the harmonic mean over directions.", "The distance to the next band is the least at one k-point, among the states within 0.1 eV of the edge.", "The masses are averaged over magnetic domains.", "The moments are held in their order, which a real crystal may have lost at 300 K. Another order, even of nearly the same energy, can halve or double a heavy mass.", "These masses can depend strongly on the U, and with the same U two codes differed by a quarter in one of our tests. Real carriers in such a crystal may hop as small polarons, which are left out.", "The remaining notes are on the crystal's structure and ground state.", "In our tests on oxides, the gap in r²SCAN with a U missed measured ones by 0.5 eV on average, and was about as often too wide as too narrow.", "r²SCAN+U can choose the wrong magnetic order, or give one to a crystal that really has none."], "caution": "Some of these results are doubtful; see the notes after them.", "values": {"electron_mass_mₑ": 1.9, "electron_masses_by_direction_mₑ": {"along b": 0.78, "at 17° from the normal to the ab plane": 5.2, "at 17° from a": 13}, "electron_density_of_states_mass_mₑ": 4.9, "effective_density_of_conduction_states_at_300_K_per_cm3": 2.8e+20, "distance_to_the_next_conduction_band_of_its_spin_eV": 1.21, "hole_mass_mₑ": 3.3, "hole_masses_by_direction_mₑ": {"at 2° from a": 1.9, "along b": 2.8, "at 2° from the normal to the ab plane": 29}, "hole_density_of_states_mass_mₑ": 9.3, "effective_density_of_valence_states_at_300_K_per_cm3": 7.1e+20, "distance_to_the_next_valence_band_of_its_spin_eV": 0.72}, "structure": {"cell": {"a": 5.675, "b": 2.867, "c": 5.774, "beta": 113.26}, "sites": [["Na", "2a", 0, 0, 0], ["Mn", "2d", 0, 0.5, 0.5], ["O", "4i", 0.2059, 0, 0.7061]], "relaxed_in": "r²SCAN+U (U = 1.7 eV on Mn)", "starting_structure": "a measured one from the Crystallography Open Database"}, "ground_state": {"method": "r²SCAN+U", "program": "dft", "energy_above_hull_meV_per_atom": 0, "magnetic_order": "antiferromagnetic"}, "notes_on_the_results": {"notes": ["The gap of these bands, 2.18 eV, is well under HSE06's, 3.64, but HSE06 can overstate the gaps of such compounds, so either may be the nearer.", "The magnetic cell is twice as large as the crystal's primitive cell. That folds the bands, so the next band can be the same one, brought from another wavevector."], "on_the_method": {"known_error": "We have no test on magnets or on bands as narrow as its holes', whose masses depend strongly on the functional and the U, and whose real carriers often hop as small polarons."}}, "run_times": {"this_property": ["r²SCAN+U single point with band energies, 6 runs (8 atoms, 504 k-points, spin-polarised): from 8 s (bands at 2 k-points) to 16 s (bands at 320 k-points) on 16 vCPUs (AMD EPYC), summing to 75 s.", "BoltzTraP2, band interpolation and Boltzmann transport (8 atoms, 4 bands, 775 irreducible k-points): 28 s on 4 vCPUs (AMD EPYC).", "Together these used 22 vCPU-minutes."]}}